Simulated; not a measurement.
{"formula": "Rb3HSe2O8", "space_group": "C2/c", "property": "relaxed structure and formation energy", "method": {"name": "r²SCAN", "program": "dft", "known_error": "On oxides and halides in our tests, it missed measured formation enthalpies by 0.07 eV per atom and volumes by 1% on average. Its competing phases and elements may have used one too. Put on one zero, their energies agreed within 0.13 meV per atom in nine of ten, but about one magnetic run in fifty ended in another state."}, "notes": ["A learned potential took the relaxation's first steps, and DFT finished it. No distortion of lower symmetry was looked for, except any that an order of spins or orbitals brings, so the crystal may be unstable against one.", "The hull is built from a list of measured and predicted phases of these elements, in the same method. Most of those were relaxed by a learned potential and then loosely by DFT, which in a few left the potential's cell as it was.", "A label such as Rb1 counts that element's sites, in the structure's order.", "The formation energy is relative to bcc Rb, H₂ molecules, trigonal Se and O₂ molecules.", "The gap in r²SCAN is typically 20 to 30% too narrow, by our tests."], "values": {"formation_energy_eV_per_atom": -1.376, "energy_above_hull_meV_per_atom": 0, "cohesive_energy_eV_per_atom": 3.69, "band_gap_eV": 4.71, "gap_is_direct": true, "least_direct_gap_eV": 4.71, "density_g_per_cm3": 3.75, "volume_Å3_per_atom": 17.17, "magnetic_order": "none", "dimensions_of_bonding": 3, "is_polar": false, "nearest_neighbours_Å": {"H–O": 1.21, "Se–O": 1.63, "Rb–O": 2.86}, "neighbours": {"Rb1": "10 O at 2.86 to 3.26 Å", "Rb2": "10 O at 2.90 to 3.48 Å", "H": "2 O at 1.21 Å (180° apart)", "Se": "4 O (1 at 1.63, 2 at 1.64 and 1 at 1.71 Å) [SeO₄ tetrahedron, angles 106 to 113°]", "O1": "1 H at 1.21 Å, 1 Se at 1.71 Å and 3 Rb (1 at 3.07, 1 at 3.22 and 1 at 3.26 Å)", "O2, O3 and O4": "1 Se at 1.63 to 1.64 Å and 4 Rb at 2.86 to 3.48 Å"}, "shortest_distances_of_other_pairs_Å": {"Rb–Se": 3.64, "Rb–Rb": 3.87}, "lowest_mixture_of_other_formulas": [{"formula": "Rb2SeO4", "space_group": "Pnma", "share_of_atoms": 0.5, "formation_energy_eV_per_atom": -1.547, "structure_is_from": "the Materials Project"}, {"formula": "RbHSeO4", "space_group": "P2_12_12_1", "share_of_atoms": 0.5, "formation_energy_eV_per_atom": -1.194, "structure_is_from": "the Materials Project"}], "energy_above_that_mixture_meV_per_atom": -6}, "measured": ["Measured on Rb3HSe2O8 (C2): volume 16.71 Å³/atom (4 K, diffraction)."], "structure": {"cell": {"a": 15.453, "b": 6.104, "c": 10.458, "beta": 102.92}, "sites": [["Rb", "4e", 0, 0.2437, 0.25], ["Rb", "8f", 0.1931, 0.269, 0.6521], ["H", "4a", 0, 0, 0], ["Se", "8f", 0.1168, 0.2232, 0.9637], ["O", "8f", 0.0059, 0.1706, 0.9429], ["O", "8f", 0.1275, 0.4519, 0.8883], ["O", "8f", 0.1555, 0.2396, 0.1225], ["O", "8f", 0.1578, 0.0129, 0.9004]], "relaxed_in": "r²SCAN", "before_relaxation": {"source": "a calculated one from the Materials Project", "space_group": "C2/c", "cell": {"a": 15.884, "b": 6.235, "c": 10.69, "beta": 102.94}, "sites": [["Rb", "4e", 0, 0.2466, 0.25], ["Rb", "8f", 0.1921, 0.2708, 0.6522], ["H", "4a", 0, 0, 0], ["Se", "8f", 0.1161, 0.222, 0.9633], ["O", "8f", 0.0065, 0.1682, 0.9438], ["O", "8f", 0.1254, 0.4495, 0.887], ["O", "8f", 0.155, 0.2409, 0.1212], ["O", "8f", 0.1572, 0.0128, 0.9005]]}}, "notes_on_the_results": {"notes": ["Another structure of this formula, in space group C2, lies 2 meV per atom below the crystal, which counts as a tie, and has nearly the same volume.", "The relaxed crystal is itself among the listed phases, one from the Materials Project, and the Materials Project or the COD lists a sample in its space group.", "No moments survive from a start with parallel spins.", "The band gap is direct, at Γ."]}, "run_times": {"relaxation_and_ground_state": ["r²SCAN single point, 2 runs (28 atoms): 13 s (24 k-points, spin-polarised) and 16 s (100 k-points) on 16 vCPUs (AMD EPYC).", "r²SCAN relaxation (28 atoms, 24 k-points, 5 steps): 11 s on 16 vCPUs (AMD EPYC).", "r²SCAN single point with band energies, 2 runs (28 atoms, 24 k-points): 10 s (bands at 11 k-points) and 18 s (bands at 51 k-points) on 16 vCPUs (AMD EPYC).", "Together these used 18 vCPU-minutes."]}}